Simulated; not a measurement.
{"formula": "MgZnFe4O8", "space_group": "R3m", "property": "band gap", "method": {"name": "HSE06, without phonons or spin–orbit coupling", "program": "dft", "known_error": "In our tests on 44 magnetic insulators of 3d metals, HSE06 missed the measured gap, mostly an edge of absorption, by 0.7 eV on average, and was usually too wide."}, "notes": ["The least direct gap is taken within one spin.", "Excitations within a partly filled d shell can absorb light far below this gap.", "The remaining notes are on the crystal's structure and ground state.", "r²SCAN+U can choose the wrong magnetic order, or give one to a crystal that really has none."], "values": {"band_gap_eV": 2.63, "gap_type": "between opposite spins", "valence_top_at": "Γ", "conduction_bottom_at": "Γ", "least_direct_gap_eV": 3.22, "least_direct_gap_at": "Γ", "sizes_of_the_largest_moments_within_atomic_spheres_μB": {"Fe": 4.01, "O": 0.33}}, "structure": {"cell": {"a": 5.948, "c": 14.57}, "sites": [["Mg", "3a", 0, 0, 0], ["Zn", "3a", 0, 0, 0.3782], ["Fe", "3a", 0, 0, 0.6214], ["Fe", "9b", 0.1688, 0.8312, 0.8318], ["O", "3a", 0, 0, 0.2416], ["O", "3a", 0, 0, 0.7537], ["O", "9b", 0.1543, 0.8457, 0.0884], ["O", "9b", 0.1746, 0.8254, 0.578]], "relaxed_in": "r²SCAN+U (U = 2.5 eV on Fe)", "starting_structure": "a calculated one from the Materials Project"}, "ground_state": {"method": "r²SCAN+U", "program": "dft", "energy_above_hull_meV_per_atom": 7, "band_gap_eV": 1.71, "magnetic_order": "ferrimagnetic"}, "notes_on_the_results": {"notes": ["The valence top is in the majority spin, and the conduction bottom in the other."]}, "run_times": {"this_property": ["HSE06 single point with band energies (14 atoms, 4×4×4 k-mesh, bands at 1 k-point, spin-polarised): 57 s on 16 vCPUs (AMD EPYC)."]}}